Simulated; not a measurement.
{"material": "amorphous In₂O₃ on 4H-SiC", "family": "amorphous insulators on GaN and silicon carbide", "design": {"channel": "4H-SiC", "host": "In", "guest": null, "share": 0.4, "nitrogen": 0}, "what": "one periodic stack of amorphous In₂O₃ and 4H-SiC(0001), with two interfaces", "formula": "In44C120H24O78Si120", "method": "Quenched from the melt with the learned potential PET-MAD, and partly relaxed in r²SCAN with the channel's inner planes held. The barriers use this stack's line-up, HSE06 edges for the channel, and dielectric-dependent PBE0 edges for the vibrating glass. The channel is two mirrored halves, whose backs are capped with hydrogen and face each other across a gap.", "check_against_measurements": {"summary": "Barriers for holes were compared with 18 photoemission values from three groups, mostly of simple oxides on GaN. A change of insulator within one group's values was 0.63 eV off, against 1.03 eV for predicting no change, but among the metal oxides alone it was hardly better than predicting no change. Barriers for electrons failed the same check (1.6 eV off, no better than no change), and oxynitrides, the interface's own dipole and the other properties are unchecked.", "properties": {"barrier for holes": {"bar": "missed, with an error in a change of 0.63 eV, where 0.5 was allowed and predicting no change gives 1.03", "least_change_taken_as_resolved": "0.65 eV"}}, "failed": {"barrier for electrons": "an error in a change of 1.63 eV, against a bar of 0.50 and 1.60 for predicting no change"}}, "caveats": ["The hybrid's gaps of these glasses can miss those of real films by about 2 eV either way. Silica's is 9.9 eV against a measured 8.9 (Afanas'ev and Stesmans, 2000), and MgO's barriers on GaN are 2.3 eV for holes and 0.1 for electrons, against a measured 1.2 and 2.8 (Supardan and colleagues, 2019)."], "caution": "Some of these results are doubtful; see the notes after them.", "quench_ps": 13.8, "barriers_ev": {"electrons": -2.924, "holes": 2.139}, "r2scan_gap_at_one_k_point_ev": 0.616, "largest_force_left_ev_angstrom": 0.075, "structure_from_learned_potential": {"lattice_angstrom": [[9.228, 5.328, 0.0], [-9.228, 5.328, 0.0], [0.0, 0.0, 46.625]], "sites_fractional": [["Si", 0.0062, 0.5035, 0.5879], ["Si", 0.1639, 0.8321, 0.5869], ["Si", 0.0031, 0.0028, 0.5877], ["Si", 0.1724, 0.337, 0.588], ["Si", 0.3403, 0.6716, 0.5877], ["Si", 0.335, 0.1641, 0.5884], ["Si", 0.5046, 0.5048, 0.5877], ["Si", 0.6718, 0.8382, 0.5881], ["Si", 0.5034, 0.0017, 0.5891], ["Si", 0.6681, 0.3354, 0.5893], ["Si", 0.8333, 0.6652, 0.5872], ["Si", 0.8383, 0.1714, 0.5885], ["C", 0.171, 0.6685, 0.5741], ["C", 0.3352, 0.999, 0.5746], ["C", 0.1702, 0.1686, 0.5746], ["C", 0.3369, 0.503, 0.5742], ["C", 0.5051, 0.8374, 0.5743], ["C", 0.5011, 0.3344, 0.575], ["C", 0.6687, 0.6702, 0.5739], ["C", 0.837, 0.0043, 0.5745], ["C", 0.6694, 0.1687, 0.5752], ["C", 0.8363, 0.4994, 0.5744], ["C", 0.9992, 0.8346, 0.5737], ["C", 0.0045, 0.3357, 0.5745], ["Si", 0.1672, 0.6667, 0.5339], ["Si", 0.334, 0.9998, 0.5341], ["Si", 0.1672, 0.167, 0.5341], ["Si", 0.3338, 0.5004, 0.5339], ["Si", 0.5008, 0.8342, 0.5341], ["Si", 0.5, 0.3334, 0.5343], ["Si", 0.6667, 0.6674, 0.5338], ["Si", 0.8337, 0.0007, 0.534], ["Si", 0.667, 0.167, 0.5345], ["Si", 0.8335, 0.4993, 0.5341], ["Si", 0.9996, 0.8336, 0.5337], ["Si", 0.0006, 0.3335, 0.5341], ["C", 0.1667, 0.5, 0.5204], ["C", 0.3333, 0.8333, 0.5204], ["C", 0.1667, 1.0, 0.5204], ["C", 0.3333, 0.3333, 0.5204], ["C", 0.5, 0.6667, 0.5204], ["C", 0.5, 0.1667, 0.5204], ["C", 0.6667, 0.5, 0.5204], ["C", 0.8333, 0.8333, 0.5204], ["C", 0.6667, 1.0, 0.5204], ["C", 0.8333, 0.3333, 0.5204], ["C", 0.0, 0.6667, 0.5204], ["C", 0.0, 0.1667, 0.5204], ["Si", 0.1667, 0.5, 0.4798], ["Si", 0.3333, 0.8333, 0.4798], ["Si", 0.1667, 1.0, 0.4798], ["Si", 0.3333, 0.3333, 0.4798], ["Si", 0.5, 0.6667, 0.4798], ["Si", 0.5, 0.1667, 0.4798], ["Si", 0.6667, 0.5, 0.4798], ["Si", 0.8333, 0.8333, 0.4798], ["Si", 0.6667, 1.0, 0.4798], ["Si", 0.8333, 0.3333, 0.4798], ["Si", 0.0, 0.6667, 0.4798], ["Si", 0.0, 0.1667, 0.4798], ["C", 0.1667, 0.6667, 0.4662], ["C", 0.3333, 0.0, 0.4662], ["C", 0.1667, 0.1667, 0.4662], ["C", 0.3333, 0.5, 0.4662], ["C", 0.5, 0.8333, 0.4662], ["C", 0.5, 0.3333, 0.4662], ["C", 0.6667, 0.6667, 0.4662], ["C", 0.8333, 0.0, 0.4662], ["C", 0.6667, 0.1667, 0.4662], ["C", 0.8333, 0.5, 0.4662], ["C", 0.0, 0.8333, 0.4662], ["C", 0.0, 0.3333, 0.4662], ["Si", 0.1667, 0.6667, 0.4257], ["Si", 0.3333, 0.0, 0.4257], ["Si", 0.1667, 0.1667, 0.4257], ["Si", 0.3333, 0.5, 0.4257], ["Si", 0.5, 0.8333, 0.4257], ["Si", 0.5, 0.3333, 0.4257], ["Si", 0.6667, 0.6667, 0.4257], ["Si", 0.8333, 0.0, 0.4257], ["Si", 0.6667, 0.1667, 0.4257], ["Si", 0.8333, 0.5, 0.4257], ["Si", 0.0, 0.8333, 0.4257], ["Si", 0.0, 0.3333, 0.4257], ["C", 1.0, 0.5, 0.4124], ["C", 0.1667, 0.8333, 0.4124], ["C", 0.0, 0.0, 0.4124], ["C", 0.1667, 0.3333, 0.4124], ["C", 0.3333, 0.6667, 0.4124], ["C", 0.3333, 0.1667, 0.4124], ["C", 0.5, 0.5, 0.4124], ["C", 0.6667, 0.8333, 0.4124], ["C", 0.5, 1.0, 0.4124], ["C", 0.6667, 0.3333, 0.4124], ["C", 0.8333, 0.6667, 0.4124], ["C", 0.8333, 0.1667, 0.4124], ["Si", 1.0, 0.5, 0.3717], ["Si", 0.1667, 0.8333, 0.3717], ["Si", 0.0, 0.0, 0.3717], ["Si", 0.1667, 0.3333, 0.3717], ["Si", 0.3333, 0.6667, 0.3717], ["Si", 0.3333, 0.1667, 0.3717], ["Si", 0.5, 0.5, 0.3717], ["Si", 0.6667, 0.8333, 0.3717], ["Si", 0.5, 1.0, 0.3717], ["Si", 0.6667, 0.3333, 0.3717], ["Si", 0.8333, 0.6667, 0.3717], ["Si", 0.8333, 0.1667, 0.3717], ["C", 0.1667, 0.6667, 0.3582], ["C", 0.3333, 0.0, 0.3582], ["C", 0.1667, 0.1667, 0.3582], ["C", 0.3333, 0.5, 0.3582], ["C", 0.5, 0.8333, 0.3582], ["C", 0.5, 0.3333, 0.3582], ["C", 0.6667, 0.6667, 0.3582], ["C", 0.8333, 0.0, 0.3582], ["C", 0.6667, 0.1667, 0.3582], ["C", 0.8333, 0.5, 0.3582], ["C", 0.0, 0.8333, 0.3582], ["C", 0.0, 0.3333, 0.3582], ["H", 0.1667, 0.6667, 0.3353], ["H", 0.3333, 0.0, 0.3353], ["H", 0.1667, 0.1667, 0.3353], ["H", 0.3333, 0.5, 0.3353], ["H", 0.5, 0.8333, 0.3353], ["H", 0.5, 0.3333, 0.3353], ["H", 0.6667, 0.6667, 0.3353], ["H", 0.8333, 0.0, 0.3353], ["H", 0.6667, 0.1667, 0.3353], ["H", 0.8333, 0.5, 0.3353], ["H", 0.0, 0.8333, 0.3353], ["H", 0.0, 0.3333, 0.3353], ["Si", 0.9975, 0.5076, 0.9991], ["Si", 0.1666, 0.8415, 0.9972], ["Si", 0.9992, 0.0041, 0.0004], ["Si", 0.169, 0.3376, 0.9993], ["Si", 0.33, 0.6668, 0.9996], ["Si", 0.3364, 0.174, 0.9999], ["Si", 0.5036, 0.5079, 0.0009], ["Si", 0.6646, 0.836, 0.0007], ["Si", 0.4986, 0.9987, 0.9987], ["Si", 0.6644, 0.3365, 0.0006], ["Si", 0.8332, 0.6744, 0.0005], ["Si", 0.8307, 0.1691, 0.9988], ["C", 0.1647, 0.6726, 0.0124], ["C", 0.3347, 0.0044, 0.0123], ["C", 0.167, 0.1703, 0.0133], ["C", 0.3326, 0.5017, 0.0138], ["C", 0.4975, 0.8344, 0.0136], ["C", 0.5004, 0.338, 0.0141], ["C", 0.6683, 0.6727, 0.0147], ["C", 0.8327, 0.0046, 0.0133], ["C", 0.6647, 0.1678, 0.0128], ["C", 0.8312, 0.5045, 0.0133], ["C", 0.001, 0.8384, 0.0135], ["C", 0.9996, 0.3375, 0.0119], ["Si", 0.1662, 0.6682, 0.0531], ["Si", 0.3335, 0.0004, 0.0532], ["Si", 0.1669, 0.1674, 0.0537], ["Si", 0.333, 0.5001, 0.0539], ["Si", 0.4993, 0.8335, 0.0538], ["Si", 0.4999, 0.3339, 0.0541], ["Si", 0.667, 0.6677, 0.0544], ["Si", 0.8333, 0.0009, 0.0538], ["Si", 0.6661, 0.1663, 0.0536], ["Si", 0.8331, 0.5009, 0.0538], ["Si", 0.0006, 0.8341, 0.0537], ["Si", 0.0002, 0.3341, 0.0532], ["C", 0.1667, 0.5, 0.0674], ["C", 0.3333, 0.8333, 0.0674], ["C", 0.1667, 1.0, 0.0674], ["C", 0.3333, 0.3333, 0.0674], ["C", 0.5, 0.6667, 0.0674], ["C", 0.5, 0.1667, 0.0674], ["C", 0.6667, 0.5, 0.0674], ["C", 0.8333, 0.8333, 0.0674], ["C", 0.6667, 1.0, 0.0674], ["C", 0.8333, 0.3333, 0.0674], ["C", 0.0, 0.6667, 0.0674], ["C", 0.0, 0.1667, 0.0674], ["Si", 0.1667, 0.5, 0.108], ["Si", 0.3333, 0.8333, 0.108], ["Si", 0.1667, 1.0, 0.108], ["Si", 0.3333, 0.3333, 0.108], ["Si", 0.5, 0.6667, 0.108], ["Si", 0.5, 0.1667, 0.108], ["Si", 0.6667, 0.5, 0.108], ["Si", 0.8333, 0.8333, 0.108], ["Si", 0.6667, 1.0, 0.108], ["Si", 0.8333, 0.3333, 0.108], ["Si", 0.0, 0.6667, 0.108], ["Si", 0.0, 0.1667, 0.108], ["C", 0.1667, 0.6667, 0.1215], ["C", 0.3333, 0.0, 0.1215], ["C", 0.1667, 0.1667, 0.1215], ["C", 0.3333, 0.5, 0.1215], ["C", 0.5, 0.8333, 0.1215], ["C", 0.5, 0.3333, 0.1215], ["C", 0.6667, 0.6667, 0.1215], ["C", 0.8333, 0.0, 0.1215], ["C", 0.6667, 0.1667, 0.1215], ["C", 0.8333, 0.5, 0.1215], ["C", 0.0, 0.8333, 0.1215], ["C", 0.0, 0.3333, 0.1215], ["Si", 0.1667, 0.6667, 0.162], ["Si", 0.3333, 0.0, 0.162], ["Si", 0.1667, 0.1667, 0.162], ["Si", 0.3333, 0.5, 0.162], ["Si", 0.5, 0.8333, 0.162], ["Si", 0.5, 0.3333, 0.162], ["Si", 0.6667, 0.6667, 0.162], ["Si", 0.8333, 0.0, 0.162], ["Si", 0.6667, 0.1667, 0.162], ["Si", 0.8333, 0.5, 0.162], ["Si", 0.0, 0.8333, 0.162], ["Si", 0.0, 0.3333, 0.162], ["C", 1.0, 0.5, 0.1754], ["C", 0.1667, 0.8333, 0.1754], ["C", 0.0, 0.0, 0.1754], ["C", 0.1667, 0.3333, 0.1754], ["C", 0.3333, 0.6667, 0.1754], ["C", 0.3333, 0.1667, 0.1754], ["C", 0.5, 0.5, 0.1754], ["C", 0.6667, 0.8333, 0.1754], ["C", 0.5, 1.0, 0.1754], ["C", 0.6667, 0.3333, 0.1754], ["C", 0.8333, 0.6667, 0.1754], ["C", 0.8333, 0.1667, 0.1754], ["Si", 1.0, 0.5, 0.216], ["Si", 0.1667, 0.8333, 0.216], ["Si", 0.0, 0.0, 0.216], ["Si", 0.1667, 0.3333, 0.216], ["Si", 0.3333, 0.6667, 0.216], ["Si", 0.3333, 0.1667, 0.216], ["Si", 0.5, 0.5, 0.216], ["Si", 0.6667, 0.8333, 0.216], ["Si", 0.5, 1.0, 0.216], ["Si", 0.6667, 0.3333, 0.216], ["Si", 0.8333, 0.6667, 0.216], ["Si", 0.8333, 0.1667, 0.216], ["C", 0.1667, 0.6667, 0.2295], ["C", 0.3333, 0.0, 0.2295], ["C", 0.1667, 0.1667, 0.2295], ["C", 0.3333, 0.5, 0.2295], ["C", 0.5, 0.8333, 0.2295], ["C", 0.5, 0.3333, 0.2295], ["C", 0.6667, 0.6667, 0.2295], ["C", 0.8333, 0.0, 0.2295], ["C", 0.6667, 0.1667, 0.2295], ["C", 0.8333, 0.5, 0.2295], ["C", 0.0, 0.8333, 0.2295], ["C", 0.0, 0.3333, 0.2295], ["H", 0.1667, 0.6667, 0.2525], ["H", 0.3333, 0.0, 0.2525], ["H", 0.1667, 0.1667, 0.2525], ["H", 0.3333, 0.5, 0.2525], ["H", 0.5, 0.8333, 0.2525], ["H", 0.5, 0.3333, 0.2525], ["H", 0.6667, 0.6667, 0.2525], ["H", 0.8333, 0.0, 0.2525], ["H", 0.6667, 0.1667, 0.2525], ["H", 0.8333, 0.5, 0.2525], ["H", 0.0, 0.8333, 0.2525], ["H", 0.0, 0.3333, 0.2525], ["O", 0.1439, 0.8237, 0.6214], ["In", 0.9253, 0.8169, 0.6485], ["O", 0.3312, 0.7812, 0.9063], ["O", 0.2374, 0.2228, 0.6788], ["O", 0.8247, 0.1736, 0.963], ["O", 0.3054, 0.7431, 0.8464], ["In", 0.9975, 0.3365, 0.7155], ["O", 0.3924, 0.5573, 0.9095], ["O", 0.0454, 0.5396, 0.7355], ["O", 0.9973, 0.0078, 0.9651], ["In", 0.0794, 0.6501, 0.8258], ["O", 0.1928, 0.3813, 0.7372], ["In", 0.2316, 0.0774, 0.8287], ["O", 0.1488, 0.0137, 0.7877], ["O", 0.7294, 0.8775, 0.7479], ["In", 0.2181, 0.5702, 0.7662], ["In", 0.3612, 0.4059, 0.7094], ["O", 0.6815, 0.8499, 0.6233], ["In", 0.3742, 0.3892, 0.9378], ["In", 0.6992, 0.0486, 0.7579], ["In", 0.0527, 0.2914, 0.8232], ["O", 0.24, 0.7271, 0.677], ["O", 0.2234, 0.4227, 0.8532], ["O", 0.3559, 0.681, 0.6226], ["O", 0.8122, 0.3502, 0.918], ["O", 0.0197, 0.5059, 0.623], ["O", 0.1838, 0.344, 0.6233], ["O", 0.3618, 0.2339, 0.7387], ["O", 0.3888, 0.281, 0.8433], ["In", 0.7264, 0.5578, 0.705], ["O", 0.4068, 0.6496, 0.7965], ["O", 0.1673, 0.8603, 0.9626], ["O", 0.663, 0.3358, 0.624], ["O", 0.5265, 0.1186, 0.898], ["In", 0.549, 0.3681, 0.7625], ["O", 0.6585, 0.833, 0.9096], ["In", 0.0014, 0.3505, 0.9422], ["In", 0.8752, 0.4337, 0.7676], ["In", 0.0612, 0.7, 0.7025], ["O", 0.8477, 0.1808, 0.624], ["O", 0.3407, 0.1908, 0.9648], ["O", 0.5425, 0.0489, 0.7337], ["In", 0.6059, 0.6331, 0.8917], ["O", 0.2119, 0.8685, 0.7303], ["In", 0.5515, 0.6933, 0.6539], ["O", 0.9055, 0.7363, 0.7288], ["O", 0.0912, 0.8885, 0.6768], ["O", 0.5196, 0.5226, 0.9666], ["In", 0.3761, 0.9294, 0.8747], ["In", 0.1277, 0.2068, 0.8826], ["O", 0.6986, 0.3724, 0.8534], ["In", 0.4046, 0.855, 0.7108], ["In", 0.4203, 0.3318, 0.6488], ["In", 0.4756, 0.7774, 0.9363], ["O", 0.0431, 0.5744, 0.8694], ["O", 0.227, 0.3276, 0.7963], ["In", 0.8276, 0.8594, 0.9373], ["O", 0.5417, 0.3724, 0.6859], ["In", 0.5013, 0.2859, 0.8795], ["O", 0.5748, 0.527, 0.7921], ["O", 0.3949, 0.704, 0.7401], ["In", 0.0518, 0.1819, 0.6531], ["In", 0.6548, 0.1867, 0.8244], ["O", 0.2001, 0.9595, 0.8674], ["In", 0.2042, 0.543, 0.6516], ["In", 0.3085, 0.9249, 0.6491], ["In", 0.1669, 0.1903, 0.7623], ["In", 0.416, 0.8495, 0.8089], ["In", 0.8765, 0.3681, 0.8757], ["O", 0.4365, 0.0388, 0.8333], ["O", 0.5541, 0.5374, 0.7331], ["O", 0.5032, 0.989, 0.9631], ["In", 0.223, 0.0516, 0.7067], ["O", 0.8327, 0.6853, 0.9653], ["O", 0.5112, 0.5144, 0.6228], ["O", 0.6592, 0.3349, 0.9653], ["O", 0.8527, 0.2283, 0.8426], ["In", 0.9877, 0.8211, 0.8782], ["O", 0.9324, 0.7235, 0.8394], ["In", 0.558, 0.6849, 0.763], ["O", 0.7451, 0.2153, 0.6793], ["O", 0.3737, 0.517, 0.672], ["O", 0.7126, 0.3884, 0.7338], ["O", 0.8275, 0.6906, 0.9074], ["O", 0.1719, 0.3383, 0.9634], ["O", 0.0519, 0.0548, 0.7294], ["O", 0.0056, 0.0072, 0.623], ["O", 0.7409, 0.7288, 0.6785], ["O", 0.8849, 0.2429, 0.7527], ["O", 0.5954, 0.5952, 0.8488], ["O", 0.3339, 0.1503, 0.6234], ["In", 0.6347, 0.1651, 0.9379], ["O", 0.0475, 0.4623, 0.7992], ["In", 0.738, 0.5528, 0.8228], ["O", 0.3232, 0.6565, 0.9654], ["In", 0.8415, 0.3865, 0.65], ["O", 0.504, 0.9991, 0.6245], ["O", 0.5783, 0.4381, 0.9125], ["O", 0.981, 0.5073, 0.9641], ["O", 0.8233, 0.6531, 0.6214], ["O", 0.6787, 0.3317, 0.7924], ["In", 0.1776, 0.0307, 0.9391], ["In", 0.855, 0.8972, 0.7116], ["In", 0.4014, 0.4768, 0.8246], ["O", 0.6632, 0.8394, 0.9659], ["O", 0.0386, 0.364, 0.6728], ["O", 0.5474, 0.8592, 0.6784], ["O", 0.0568, 0.3433, 0.9004], ["O", 0.8769, 0.0283, 0.6759], ["O", 0.9085, 0.624, 0.7884], ["In", 0.7807, 0.5161, 0.937], ["O", 0.6284, 0.004, 0.7993], ["O", 0.2111, 0.7619, 0.7892], ["In", 0.064, 0.8155, 0.7657], ["O", 0.0578, 0.1114, 0.8435], ["In", 0.2405, 0.5826, 0.8825], ["In", 0.587, 0.2138, 0.7043], ["In", 0.6936, 0.029, 0.6538], ["O", 0.0111, 0.9869, 0.9079], ["O", 0.2907, 0.2151, 0.9084], ["O", 0.8847, 0.5515, 0.6789], ["O", 0.3979, 0.0449, 0.6854]]}, "structure_after_r2scan": {"lattice_angstrom": [[9.228, 5.328, 0.0], [-9.228, 5.328, 0.0], [0.0, 0.0, 46.625]], "sites_fractional": [["Si", 0.0047, 0.4999, 0.5882], ["Si", 0.1668, 0.8323, 0.5885], ["Si", 0.0028, 0.9996, 0.5869], ["Si", 0.1693, 0.3327, 0.5877], ["Si", 0.3372, 0.6684, 0.5877], ["Si", 0.3319, 0.1617, 0.5874], ["Si", 0.5026, 0.501, 0.5876], ["Si", 0.6703, 0.8323, 0.5879], ["Si", 0.5048, 0.0009, 0.588], ["Si", 0.6671, 0.3323, 0.5882], ["Si", 0.8341, 0.6627, 0.5877], ["Si", 0.8372, 0.1681, 0.5879], ["C", 0.1693, 0.6667, 0.5748], ["C", 0.3357, 0.9975, 0.5745], ["C", 0.168, 0.1663, 0.574], ["C", 0.3355, 0.5007, 0.5747], ["C", 0.5039, 0.8336, 0.5746], ["C", 0.5004, 0.3324, 0.5749], ["C", 0.6684, 0.6661, 0.5743], ["C", 0.835, 0.0002, 0.5747], ["C", 0.6698, 0.1675, 0.5747], ["C", 0.8356, 0.4971, 0.5748], ["C", 0.0006, 0.8318, 0.5744], ["C", 0.003, 0.3332, 0.5744], ["Si", 0.167, 0.6666, 0.5341], ["Si", 0.3336, 0.9992, 0.534], ["Si", 0.1667, 0.1666, 0.5337], ["Si", 0.3335, 0.5001, 0.5339], ["Si", 0.5006, 0.8333, 0.5339], ["Si", 0.5001, 0.3332, 0.534], ["Si", 0.6668, 0.6667, 0.5338], ["Si", 0.8333, 1.0, 0.5339], ["Si", 0.6672, 0.1669, 0.534], ["Si", 0.8338, 0.4991, 0.5341], ["Si", 0.0001, 0.833, 0.5339], ["Si", 0.0003, 0.3332, 0.5339], ["C", 0.1667, 0.5, 0.5204], ["C", 0.3333, 0.8333, 0.5204], ["C", 0.1667, 1.0, 0.5204], ["C", 0.3333, 0.3333, 0.5204], ["C", 0.5, 0.6667, 0.5204], ["C", 0.5, 0.1667, 0.5204], ["C", 0.6667, 0.5, 0.5204], ["C", 0.8333, 0.8333, 0.5204], ["C", 0.6667, 1.0, 0.5204], ["C", 0.8333, 0.3333, 0.5204], ["C", 0.0, 0.6667, 0.5204], ["C", 0.0, 0.1667, 0.5204], ["Si", 0.1667, 0.5, 0.4798], ["Si", 0.3333, 0.8333, 0.4798], ["Si", 0.1667, 1.0, 0.4798], ["Si", 0.3333, 0.3333, 0.4798], ["Si", 0.5, 0.6667, 0.4798], ["Si", 0.5, 0.1667, 0.4798], ["Si", 0.6667, 0.5, 0.4798], ["Si", 0.8333, 0.8333, 0.4798], ["Si", 0.6667, 1.0, 0.4798], ["Si", 0.8333, 0.3333, 0.4798], ["Si", 0.0, 0.6667, 0.4798], ["Si", 0.0, 0.1667, 0.4798], ["C", 0.1667, 0.6667, 0.4662], ["C", 0.3333, 0.0, 0.4662], ["C", 0.1667, 0.1667, 0.4662], ["C", 0.3333, 0.5, 0.4662], ["C", 0.5, 0.8333, 0.4662], ["C", 0.5, 0.3333, 0.4662], ["C", 0.6667, 0.6667, 0.4662], ["C", 0.8333, 0.0, 0.4662], ["C", 0.6667, 0.1667, 0.4662], ["C", 0.8333, 0.5, 0.4662], ["C", 0.0, 0.8333, 0.4662], ["C", 0.0, 0.3333, 0.4662], ["Si", 0.1667, 0.6667, 0.4257], ["Si", 0.3333, 0.0, 0.4257], ["Si", 0.1667, 0.1667, 0.4257], ["Si", 0.3333, 0.5, 0.4257], ["Si", 0.5, 0.8333, 0.4257], ["Si", 0.5, 0.3333, 0.4257], ["Si", 0.6667, 0.6667, 0.4257], ["Si", 0.8333, 0.0, 0.4257], ["Si", 0.6667, 0.1667, 0.4257], ["Si", 0.8333, 0.5, 0.4257], ["Si", 0.0, 0.8333, 0.4257], ["Si", 0.0, 0.3333, 0.4257], ["C", 1.0, 0.5, 0.4124], ["C", 0.1667, 0.8333, 0.4124], ["C", 0.0, 0.0, 0.4124], ["C", 0.1667, 0.3333, 0.4124], ["C", 0.3333, 0.6667, 0.4124], ["C", 0.3333, 0.1667, 0.4124], ["C", 0.5, 0.5, 0.4124], ["C", 0.6667, 0.8333, 0.4124], ["C", 0.5, 1.0, 0.4124], ["C", 0.6667, 0.3333, 0.4124], ["C", 0.8333, 0.6667, 0.4124], ["C", 0.8333, 0.1667, 0.4124], ["Si", 1.0, 0.5, 0.3717], ["Si", 0.1667, 0.8333, 0.3717], ["Si", 0.0, 0.0, 0.3717], ["Si", 0.1667, 0.3333, 0.3717], ["Si", 0.3333, 0.6667, 0.3717], ["Si", 0.3333, 0.1667, 0.3717], ["Si", 0.5, 0.5, 0.3717], ["Si", 0.6667, 0.8333, 0.3717], ["Si", 0.5, 1.0, 0.3717], ["Si", 0.6667, 0.3333, 0.3717], ["Si", 0.8333, 0.6667, 0.3717], ["Si", 0.8333, 0.1667, 0.3717], ["C", 0.1667, 0.6667, 0.3582], ["C", 0.3333, 0.0, 0.3582], ["C", 0.1667, 0.1667, 0.3582], ["C", 0.3333, 0.5, 0.3582], ["C", 0.5, 0.8333, 0.3582], ["C", 0.5, 0.3333, 0.3582], ["C", 0.6667, 0.6667, 0.3582], ["C", 0.8333, 0.0, 0.3582], ["C", 0.6667, 0.1667, 0.3582], ["C", 0.8333, 0.5, 0.3582], ["C", 0.0, 0.8333, 0.3582], ["C", 0.0, 0.3333, 0.3582], ["H", 0.1667, 0.6667, 0.3353], ["H", 0.3333, 0.0, 0.3353], ["H", 0.1667, 0.1667, 0.3353], ["H", 0.3333, 0.5, 0.3353], ["H", 0.5, 0.8333, 0.3353], ["H", 0.5, 0.3333, 0.3353], ["H", 0.6667, 0.6667, 0.3353], ["H", 0.8333, 0.0, 0.3353], ["H", 0.6667, 0.1667, 0.3353], ["H", 0.8333, 0.5, 0.3353], ["H", 0.0, 0.8333, 0.3353], ["H", 0.0, 0.3333, 0.3353], ["Si", 0.9956, 0.5034, 0.999], ["Si", 0.1645, 0.836, 0.9979], ["Si", 0.997, 0.0001, 0.0005], ["Si", 0.1681, 0.3336, 0.9996], ["Si", 0.3273, 0.6623, 0.9999], ["Si", 0.3341, 0.1694, 0.0005], ["Si", 0.5017, 0.5048, 0.0007], ["Si", 0.6625, 0.8328, 0.0009], ["Si", 0.4954, 0.994, 0.9991], ["Si", 0.662, 0.3322, 0.0008], ["Si", 0.831, 0.67, 0.0006], ["Si", 0.8283, 0.1645, 0.9993], ["C", 0.1626, 0.6679, 0.0125], ["C", 0.3324, 0.0005, 0.0126], ["C", 0.1651, 0.1665, 0.0133], ["C", 0.3314, 0.4985, 0.0138], ["C", 0.4951, 0.8303, 0.0136], ["C", 0.4987, 0.3352, 0.0139], ["C", 0.6665, 0.6695, 0.0144], ["C", 0.8309, 0.0009, 0.0133], ["C", 0.6625, 0.1641, 0.0128], ["C", 0.8296, 0.5007, 0.0131], ["C", 0.9989, 0.8346, 0.0134], ["C", 0.9983, 0.3342, 0.0116], ["Si", 0.1657, 0.6671, 0.0534], ["Si", 0.3331, 0.9997, 0.0535], ["Si", 0.1665, 0.1666, 0.0539], ["Si", 0.3329, 0.4994, 0.054], ["Si", 0.4988, 0.8326, 0.0539], ["Si", 0.4996, 0.3336, 0.0542], ["Si", 0.6666, 0.6672, 0.0543], ["Si", 0.8329, 0.0001, 0.0539], ["Si", 0.6656, 0.1657, 0.0537], ["Si", 0.8328, 0.5004, 0.0539], ["Si", 0.0001, 0.8335, 0.0538], ["Si", 0.9999, 0.3336, 0.0533], ["C", 0.1667, 0.5, 0.0674], ["C", 0.3333, 0.8333, 0.0674], ["C", 0.1667, 1.0, 0.0674], ["C", 0.3333, 0.3333, 0.0674], ["C", 0.5, 0.6667, 0.0674], ["C", 0.5, 0.1667, 0.0674], ["C", 0.6667, 0.5, 0.0674], ["C", 0.8333, 0.8333, 0.0674], ["C", 0.6667, 1.0, 0.0674], ["C", 0.8333, 0.3333, 0.0674], ["C", 0.0, 0.6667, 0.0674], ["C", 0.0, 0.1667, 0.0674], ["Si", 0.1667, 0.5, 0.108], ["Si", 0.3333, 0.8333, 0.108], ["Si", 0.1667, 1.0, 0.108], ["Si", 0.3333, 0.3333, 0.108], ["Si", 0.5, 0.6667, 0.108], ["Si", 0.5, 0.1667, 0.108], ["Si", 0.6667, 0.5, 0.108], ["Si", 0.8333, 0.8333, 0.108], ["Si", 0.6667, 1.0, 0.108], ["Si", 0.8333, 0.3333, 0.108], ["Si", 0.0, 0.6667, 0.108], ["Si", 0.0, 0.1667, 0.108], ["C", 0.1667, 0.6667, 0.1215], ["C", 0.3333, 0.0, 0.1215], ["C", 0.1667, 0.1667, 0.1215], ["C", 0.3333, 0.5, 0.1215], ["C", 0.5, 0.8333, 0.1215], ["C", 0.5, 0.3333, 0.1215], ["C", 0.6667, 0.6667, 0.1215], ["C", 0.8333, 0.0, 0.1215], ["C", 0.6667, 0.1667, 0.1215], ["C", 0.8333, 0.5, 0.1215], ["C", 0.0, 0.8333, 0.1215], ["C", 0.0, 0.3333, 0.1215], ["Si", 0.1667, 0.6667, 0.162], ["Si", 0.3333, 0.0, 0.162], ["Si", 0.1667, 0.1667, 0.162], ["Si", 0.3333, 0.5, 0.162], ["Si", 0.5, 0.8333, 0.162], ["Si", 0.5, 0.3333, 0.162], ["Si", 0.6667, 0.6667, 0.162], ["Si", 0.8333, 0.0, 0.162], ["Si", 0.6667, 0.1667, 0.162], ["Si", 0.8333, 0.5, 0.162], ["Si", 0.0, 0.8333, 0.162], ["Si", 0.0, 0.3333, 0.162], ["C", 1.0, 0.5, 0.1754], ["C", 0.1667, 0.8333, 0.1754], ["C", 0.0, 0.0, 0.1754], ["C", 0.1667, 0.3333, 0.1754], ["C", 0.3333, 0.6667, 0.1754], ["C", 0.3333, 0.1667, 0.1754], ["C", 0.5, 0.5, 0.1754], ["C", 0.6667, 0.8333, 0.1754], ["C", 0.5, 1.0, 0.1754], ["C", 0.6667, 0.3333, 0.1754], ["C", 0.8333, 0.6667, 0.1754], ["C", 0.8333, 0.1667, 0.1754], ["Si", 1.0, 0.5, 0.216], ["Si", 0.1667, 0.8333, 0.216], ["Si", 0.0, 0.0, 0.216], ["Si", 0.1667, 0.3333, 0.216], ["Si", 0.3333, 0.6667, 0.216], ["Si", 0.3333, 0.1667, 0.216], ["Si", 0.5, 0.5, 0.216], ["Si", 0.6667, 0.8333, 0.216], ["Si", 0.5, 1.0, 0.216], ["Si", 0.6667, 0.3333, 0.216], ["Si", 0.8333, 0.6667, 0.216], ["Si", 0.8333, 0.1667, 0.216], ["C", 0.1667, 0.6667, 0.2295], ["C", 0.3333, 0.0, 0.2295], ["C", 0.1667, 0.1667, 0.2295], ["C", 0.3333, 0.5, 0.2295], ["C", 0.5, 0.8333, 0.2295], ["C", 0.5, 0.3333, 0.2295], ["C", 0.6667, 0.6667, 0.2295], ["C", 0.8333, 0.0, 0.2295], ["C", 0.6667, 0.1667, 0.2295], ["C", 0.8333, 0.5, 0.2295], ["C", 0.0, 0.8333, 0.2295], ["C", 0.0, 0.3333, 0.2295], ["H", 0.1667, 0.6667, 0.2525], ["H", 0.3333, 0.0, 0.2525], ["H", 0.1667, 0.1667, 0.2525], ["H", 0.3333, 0.5, 0.2525], ["H", 0.5, 0.8333, 0.2525], ["H", 0.5, 0.3333, 0.2525], ["H", 0.6667, 0.6667, 0.2525], ["H", 0.8333, 0.0, 0.2525], ["H", 0.6667, 0.1667, 0.2525], ["H", 0.8333, 0.5, 0.2525], ["H", 0.0, 0.8333, 0.2525], ["H", 0.0, 0.3333, 0.2525], ["O", 0.1616, 0.83, 0.6233], ["In", 0.8971, 0.8159, 0.6485], ["O", 0.3235, 0.7508, 0.9061], ["O", 0.2316, 0.1943, 0.6794], ["O", 0.821, 0.1646, 0.9633], ["O", 0.2977, 0.7093, 0.8468], ["In", 0.9972, 0.3067, 0.7166], ["O", 0.3849, 0.5285, 0.9091], ["O", 0.0354, 0.5051, 0.7367], ["O", 0.9947, 0.0003, 0.9649], ["In", 0.0698, 0.6148, 0.8262], ["O", 0.1906, 0.3512, 0.7389], ["In", 0.2231, 0.0485, 0.8287], ["O", 0.1353, 0.9729, 0.7882], ["O", 0.72, 0.8394, 0.7474], ["In", 0.2092, 0.5365, 0.7666], ["In", 0.3512, 0.3705, 0.7079], ["O", 0.6789, 0.8322, 0.6239], ["In", 0.3732, 0.3686, 0.9389], ["In", 0.6898, 0.0099, 0.7576], ["In", 0.0436, 0.2531, 0.8242], ["O", 0.2176, 0.6862, 0.6787], ["O", 0.2151, 0.3859, 0.8537], ["O", 0.3464, 0.6759, 0.6237], ["O", 0.8086, 0.3335, 0.9181], ["O", 0.0143, 0.4958, 0.6238], ["O", 0.1734, 0.3355, 0.6231], ["O", 0.3515, 0.1929, 0.7387], ["O", 0.3865, 0.2476, 0.8436], ["In", 0.7118, 0.5223, 0.7064], ["O", 0.3964, 0.6082, 0.7969], ["O", 0.1636, 0.8463, 0.963], ["O", 0.6595, 0.3292, 0.624], ["O", 0.524, 0.0922, 0.898], ["In", 0.5363, 0.3273, 0.7631], ["O", 0.6512, 0.8084, 0.9095], ["In", 0.9999, 0.339, 0.9432], ["In", 0.8625, 0.3925, 0.768], ["In", 0.0405, 0.6651, 0.7027], ["O", 0.8434, 0.1744, 0.6237], ["O", 0.3379, 0.1799, 0.965], ["O", 0.5331, 0.0102, 0.7334], ["In", 0.6006, 0.6077, 0.8926], ["O", 0.1961, 0.834, 0.7301], ["In", 0.5364, 0.6691, 0.6543], ["O", 0.8864, 0.6911, 0.7325], ["O", 0.0282, 0.8447, 0.6832], ["O", 0.5159, 0.5191, 0.9661], ["In", 0.3681, 0.9002, 0.8752], ["In", 0.1216, 0.1819, 0.8841], ["O", 0.6922, 0.339, 0.853], ["In", 0.3845, 0.8189, 0.7117], ["In", 0.4685, 0.3156, 0.645], ["In", 0.4713, 0.7579, 0.937], ["O", 0.0348, 0.5327, 0.8679], ["O", 0.2181, 0.2726, 0.799], ["In", 0.8222, 0.8435, 0.9383], ["O", 0.5318, 0.3386, 0.6865], ["In", 0.4966, 0.2594, 0.8808], ["O", 0.5684, 0.4891, 0.7928], ["O", 0.3888, 0.6774, 0.7415], ["In", 0.0604, 0.165, 0.653], ["In", 0.6462, 0.1491, 0.825], ["O", 0.192, 0.927, 0.8668], ["In", 0.1924, 0.5111, 0.6511], ["In", 0.3338, 0.8652, 0.6481], ["In", 0.1614, 0.1537, 0.7624], ["In", 0.4081, 0.8115, 0.8094], ["In", 0.8661, 0.3313, 0.8763], ["O", 0.4293, 0.0024, 0.8333], ["O", 0.5365, 0.4951, 0.7341], ["O", 0.496, 0.9797, 0.9634], ["In", 0.2072, 0.0164, 0.7045], ["O", 0.8298, 0.6768, 0.9651], ["O", 0.5048, 0.5029, 0.6233], ["O", 0.6562, 0.3274, 0.9653], ["O", 0.8428, 0.1894, 0.8433], ["In", 0.9755, 0.8126, 0.8768], ["O", 0.9251, 0.6953, 0.84], ["In", 0.5492, 0.648, 0.7631], ["O", 0.729, 0.183, 0.6784], ["O", 0.3604, 0.5041, 0.6748], ["O", 0.6978, 0.348, 0.7342], ["O", 0.8249, 0.6742, 0.907], ["O", 0.1714, 0.3302, 0.9635], ["O", 0.0415, 0.0304, 0.7292], ["O", 0.005, 0.0009, 0.6223], ["O", 0.7135, 0.6926, 0.6808], ["O", 0.875, 0.2051, 0.7525], ["O", 0.5867, 0.5627, 0.8497], ["O", 0.3233, 0.1508, 0.6221], ["In", 0.6317, 0.1536, 0.9392], ["O", 0.0403, 0.4215, 0.7994], ["In", 0.7306, 0.5211, 0.8243], ["O", 0.3153, 0.6473, 0.9656], ["In", 0.8379, 0.3571, 0.6498], ["O", 0.5166, 0.0012, 0.6234], ["O", 0.5766, 0.4155, 0.913], ["O", 0.9775, 0.4993, 0.9635], ["O", 0.8271, 0.6483, 0.6222], ["O", 0.6653, 0.2842, 0.7917], ["In", 0.1732, 0.0144, 0.9404], ["In", 0.8551, 0.8605, 0.7117], ["In", 0.3943, 0.4395, 0.8252], ["O", 0.6607, 0.8355, 0.9658], ["O", 0.0276, 0.3307, 0.6738], ["O", 0.5149, 0.84, 0.6736], ["O", 0.0467, 0.3151, 0.9012], ["O", 0.8699, 0.9916, 0.6733], ["O", 0.9005, 0.581, 0.7906], ["In", 0.7871, 0.5054, 0.9378], ["O", 0.6196, 0.9648, 0.7993], ["O", 0.2029, 0.7243, 0.7895], ["In", 0.0534, 0.7745, 0.7666], ["O", 0.0462, 0.0722, 0.8458], ["In", 0.2328, 0.5509, 0.8827], ["In", 0.5704, 0.1731, 0.7043], ["In", 0.6945, 0.0086, 0.6522], ["O", 0.0052, 0.9703, 0.9082], ["O", 0.2887, 0.1924, 0.9086], ["O", 0.8653, 0.5038, 0.6817], ["O", 0.3784, 0.0037, 0.6846]]}, "definitions": "The barrier for holes is the channel's valence edge less the insulator's, and that for electrons is the insulator's conduction edge less the channel's. By our own rule, the glass's valence edge passes over one filled level for every 20 anions, which in oxides usually puts it 0.2 to 0.7 eV under the highest, and with nitrogen can put it further. Its conduction edge passes over up to as many empty levels that are spread over fewer than ten atoms.", "notes_on_the_results": {"known_limit": "Against 12 measured cases on GaN and SiC, ten of this method's conduction edges were within about 0.8 eV, as often high as low. MgO's was about 3 eV too low, and that of an oxide of Al and Ti 1.5 eV too high. So a change in the barrier for electrons between insulators was no better than predicting none. "}, "run_times": ["r²SCAN and HSE06 on the channel's crystal (8 atoms): 8 s on 16 vCPUs (Intel Xeon).", "melt, quench and vibrations of the glass with PET-MAD, 6 runs (115 atoms): 1,498 to 3,510 s each on 4 vCPUs (AMD EPYC, Intel Xeon).", "r²SCAN relaxation of the glass in the DFT code, 6 runs (115 atoms): 99 to 531 s each on 16 vCPUs (AMD EPYC, Intel Xeon).", "levels of the glass in the DFT code, once with HSE06 and twice with dielectric-dependent PBE0, 6 runs (115 atoms): 359 to 813 s each on 16 vCPUs (AMD EPYC, Intel Xeon).", "melt and quench of the insulator on the channel with PET-MAD, 10 runs (290 atoms): 817 to 3,696 s each on 16 vCPUs (AMD EPYC, Intel Xeon).", "r²SCAN relaxation of the stack in the DFT code, 10 runs (386 atoms): 225 to 794 s each on 16 vCPUs (AMD EPYC, Intel Xeon)."]}